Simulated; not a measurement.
{"material": "amorphous As₁₈P₉Se₅₂Te₂₁", "family": "infrared chalcogenide glasses", "design": {"base": "Se", "second": "As", "second_percent": 18, "third": "Te", "third_percent": 21, "fourth": "P", "fourth_percent": 9}, "nominal_atomic_percent": {"As": 18.0, "P": 9.0, "Se": 52.0, "Te": 21.0}, "method": "One cell of this glass, which learned potentials quenched from the melt and DFT then relaxed. One cell's values scatter about the glass's. The melts were cooled under a load, which was chosen to bring six trial glasses near their measured densities. So fast a quench leaves more disorder than a real glass has, and the composition may really crystallise or unmix. VASP then calculated the cells in r²SCAN+rVV10 at one k-point, without spin. A cell counts as relaxed if no force is over 0.15 eV/Å. A learned potential proposes how the ions follow a strain or a field, and directions in which it slides are pinned. That can leave one cell's modulus a fifth too high. The moduli are Voigt's averages, an upper bound. Neighbours are counted within 0.4 Å of the sum of their covalent radii but not across four-membered rings, and their means are over the atoms. The mean bond length averages each kind of bond's median. The formation energy is from the elements' crystals and molecules, whose runs had their own cutoff and k-meshes, with no correction. The electrons' responses are plain r²SCAN's. The spectrum is of independent electrons on a finer mesh, with the empty bands raised by HSE06's shift. Tauc's line is fitted where α is 100,000 to 400,000 per cm. The index is at 1550 nm, from that spectrum alone. The index leaves out the defects' absorption, below the Tauc gap or under 0.25 eV in r²SCAN. A nearly gapless cell's index can be a fifth from the others'.", "check_against_measurements": {"summary": "Against measurements on chalcogenide films and glasses, this method's mean error, and its root-mean-square error in a change, were: density 3% low and 4% (32 cases, and 1 with no value); Young's modulus 14% low and 20% (32 cases); index 7% high and 11% (18 cases); dielectric constant κ 4% high and 24% (8 cases, and 2 with no value); Tauc gap 22% low and 29% (27 cases). Over amorphous materials of all sorts, they were 1% high and 2% for 50 bond lengths, and 1% high and 13% for 53 coordination numbers. Between like materials the Tauc gap did no better than predicting no change. There were too few cases to judge dielectric constant κ. No formation energy or thermal conductivity was compared.", "properties": {"density": {"bar": "met", "least_change_taken_as_resolved": "10%"}, "Young's modulus": {"bar": "missed, with an error in a change of 20%, against a bar of 13% and 44% for predicting no change", "least_change_taken_as_resolved": "22%"}, "refractive index": {"bar": "missed, with an error in a change of 11%, against a bar of 3.5% and 22% for predicting no change", "least_change_taken_as_resolved": "13%"}, "mean bond length": {"bar": "missed, with an error in a change of 2.7% among films, against a bar of 2% and 22% for predicting no change", "least_change_taken_as_resolved": "4%"}, "mean coordination number": {"bar": "missed, with an error in a change of 13% (15% among films), against a bar of 10% and 69% for predicting no change", "least_change_taken_as_resolved": "17%"}}, "failed": {"Tauc gap, between like materials": "an error in a change of 29%, against a bar of 9% and 24% for predicting no change"}}, "atoms_in_the_cell": {"As": 19, "P": 9, "Se": 54, "Te": 22}, "density_g_per_cm3": 4.504, "youngs_modulus_gpa": 15.688, "mean_coordination": 2.308, "mean_bond_length_angstrom": 2.463, "formation_energy_ev_per_atom": 0.022, "bulk_modulus_gpa": 13.06, "shear_modulus_gpa": 6.035, "failures": [], "structure_from_the_learned_potential": {"cubic_cell_side_angstrom": 14.631, "positions_angstrom": {"As": [[7.369, 13.054, 12.68], [10.436, 9.324, 5.413], [9.465, 6.871, 11.451], [8.964, 3.02, 3.333], [7.188, 12.604, 5.007], [1.946, 11.227, 1.945], [5.313, 12.62, 2.176], [1.699, 3.194, 8.685], [1.901, 8.999, 14.275], [10.177, 6.28, 4.387], [4.416, 8.497, 6.927], [0.441, 13.529, 8.423], [0.796, 12.112, 13.13], [9.639, 0.469, 9.718], [8.393, 2.859, 7.201], [3.622, 0.313, 8.435], [11.876, 2.379, 7.935], [10.08, 13.352, 14.619], [12.086, 0.402, 3.233]], "P": [[13.928, 4.754, 6.613], [2.32, 7.806, 1.686], [6.525, 6.936, 9.22], [13.211, 14.555, 11.54], [3.305, 11.642, 8.508], [5.111, 12.756, 6.147], [2.249, 2.324, 3.635], [12.253, 11.532, 2.248], [0.301, 0.661, 12.766]], "Se": [[11.404, 5.109, 13.665], [10.608, 13.775, 4.723], [10.475, 3.906, 6.61], [13.416, 4.063, 8.725], [13.548, 1.413, 4.895], [8.312, 4.747, 11.035], [14.28, 0.804, 9.674], [7.297, 2.65, 5.044], [2.99, 6.684, 6.319], [3.503, 10.74, 0.149], [8.411, 1.212, 1.818], [3.372, 11.095, 10.719], [9.231, 0.595, 7.308], [10.181, 12.001, 3.231], [13.832, 2.588, 13.2], [6.147, 14.417, 3.499], [0.215, 13.89, 14.583], [4.645, 8.122, 9.348], [3.205, 7.751, 12.756], [11.273, 6.324, 9.959], [2.523, 9.305, 3.359], [5.523, 11.441, 8.007], [13.216, 9.635, 2.351], [6.121, 5.564, 10.975], [2.427, 9.849, 7.347], [13.01, 13.556, 7.18], [5.463, 0.239, 6.924], [7.572, 4.807, 2.439], [1.405, 3.885, 6.399], [3.135, 12.845, 3.196], [13.69, 12.325, 11.463], [9.764, 12.985, 12.249], [6.411, 10.888, 3.528], [0.695, 6.452, 1.827], [10.841, 2.519, 10.105], [1.753, 0.237, 6.893], [4.083, 2.676, 8.634], [13.143, 11.45, 6.145], [6.897, 6.096, 7.286], [8.251, 8.26, 9.862], [2.805, 1.453, 1.587], [7.646, 1.437, 10.601], [3.346, 4.332, 3.341], [4.155, 13.889, 13.714], [14.155, 6.904, 7.287], [2.051, 5.27, 9.895], [11.68, 11.519, 0.09], [6.76, 10.769, 12.416], [12.528, 6.268, 3.759], [4.474, 7.106, 1.641], [13.602, 13.138, 3.031], [11.737, 0.4, 0.027], [9.369, 8.383, 3.462], [10.339, 7.204, 6.575]], "Te": [[9.849, 2.344, 14.608], [11.197, 10.332, 9.709], [9.684, 11.843, 8.11], [2.833, 3.651, 11.764], [10.636, 6.988, 0.558], [14.5, 3.099, 3.19], [4.006, 5.634, 14.175], [7.886, 7.597, 14.596], [6.511, 13.807, 10.29], [1.155, 4.241, 13.872], [7.594, 10.387, 0.187], [13.036, 6.291, 11.829], [13.659, 8.141, 5.012], [0.002, 8.892, 10.971], [12.697, 8.716, 13.038], [4.786, 5.021, 5.436], [4.867, 2.934, 1.18], [2.601, 13.482, 11.651], [5.455, 1.45, 13.439], [7.64, 4.406, 14.533], [13.687, 10.1, 8.334], [8.133, 10.1, 6.563]]}}, "structure_relaxed_by_dft": {"cubic_cell_side_angstrom": 14.789, "positions_angstrom": {"As": [[7.429, 13.03, 12.605], [10.294, 9.931, 5.066], [9.615, 6.91, 11.588], [9.439, 3.195, 3.612], [7.153, 12.658, 5.01], [1.718, 11.279, 1.909], [5.114, 12.635, 2.259], [1.92, 3.161, 8.911], [1.887, 9.075, 14.268], [10.25, 6.616, 4.746], [4.475, 8.534, 6.988], [0.404, 13.685, 8.599], [0.806, 12.234, 13.081], [9.953, 0.557, 9.978], [8.576, 3.035, 7.476], [3.758, 0.204, 8.487], [12.02, 2.745, 8.306], [10.037, 13.354, 14.612], [12.267, 0.532, 3.317]], "P": [[14.238, 4.587, 6.83], [2.177, 7.856, 1.515], [6.759, 7.016, 9.2], [13.242, 14.664, 11.606], [3.15, 11.704, 8.459], [5.092, 12.903, 6.12], [2.355, 2.344, 3.705], [12.161, 11.767, 2.434], [0.203, 0.576, 12.82]], "Se": [[11.294, 5.39, 13.84], [10.724, 14.155, 4.815], [10.537, 4.424, 7.265], [13.78, 4.254, 9.046], [13.685, 1.494, 4.993], [8.504, 4.8, 11.053], [14.308, 0.824, 9.767], [7.688, 2.776, 5.231], [3.099, 6.597, 6.584], [3.361, 10.891, 0.172], [8.738, 1.412, 2.135], [3.173, 11.269, 10.715], [9.651, 0.849, 7.576], [10.112, 12.687, 3.1], [14.03, 2.522, 13.344], [6.065, 14.43, 3.425], [0.223, 13.94, 14.617], [4.912, 8.265, 9.381], [3.363, 7.911, 12.839], [11.517, 6.35, 10.185], [2.266, 9.257, 3.264], [5.404, 11.621, 8.021], [12.884, 9.895, 3.154], [6.31, 5.611, 10.93], [2.42, 9.718, 7.555], [13.148, 13.743, 7.322], [5.478, 0.257, 6.827], [8.235, 5.086, 2.612], [1.591, 3.816, 6.611], [2.886, 12.807, 3.266], [13.731, 12.444, 11.524], [9.819, 12.71, 12.289], [6.294, 10.908, 3.594], [0.503, 6.536, 1.418], [11.123, 2.602, 10.55], [1.754, 0.247, 7.106], [4.266, 2.551, 8.794], [13.307, 11.716, 6.1], [7.072, 6.226, 7.232], [8.525, 8.27, 9.809], [2.893, 1.455, 1.682], [7.839, 1.352, 10.817], [3.237, 4.475, 3.383], [4.207, 14.126, 13.976], [14.296, 6.835, 7.075], [2.456, 5.207, 10.115], [11.604, 11.503, 0.266], [6.512, 10.831, 12.469], [12.354, 5.734, 3.814], [4.313, 7.119, 1.611], [13.667, 13.318, 3.005], [11.698, 0.253, 14.665], [9.234, 8.444, 3.475], [11.162, 8.107, 6.379]], "Te": [[9.837, 2.15, 14.748], [11.393, 10.407, 9.622], [9.725, 11.927, 8.156], [3.044, 3.486, 11.944], [10.869, 7.365, 0.514], [14.746, 3.12, 3.317], [4.035, 5.697, 14.256], [8.045, 7.779, 14.714], [6.704, 13.943, 10.231], [1.307, 4.102, 13.968], [7.258, 10.402, 0.095], [13.246, 6.58, 12.066], [14.372, 7.122, 4.499], [14.587, 8.962, 10.968], [12.64, 9.004, 13.216], [4.822, 5.082, 5.381], [4.958, 3.051, 1.147], [2.584, 13.666, 11.641], [5.877, 1.18, 14.016], [7.71, 4.44, 0.21], [13.772, 10.176, 8.108], [8.108, 10.234, 6.593]]}}, "run_times": ["melt and quench on a learned NEP in LAMMPS, and an anneal on PET-MAD-S 1.6, 6 runs (96 to 104 atoms): 1,105 to 1,233 s each on 4 vCPUs (AMD EPYC).", "r²SCAN+rVV10 relaxation in VASP, 6 runs (96 to 104 atoms): 532 to 5,902 s each on 16 vCPUs (AMD EPYC, Intel Xeon).", "r²SCAN response to a field in VASP, with no result: 72 s on 16 vCPUs (Intel Xeon).", "r²SCAN+rVV10 elastic constants in VASP, 6 runs (96 to 104 atoms): 819 to 2,232 s each on 16 vCPUs (AMD EPYC, Intel Xeon).", "HSE06 levels in VASP, 4 runs (96 to 104 atoms): 194 to 531 s each on 16 vCPUs (AMD EPYC, Intel Xeon).", "r²SCAN optical spectrum in VASP, 4 runs (96 to 104 atoms): 365 to 924 s each on 16 vCPUs (AMD EPYC, Intel Xeon).", "r²SCAN response to a field in VASP, 3 runs (96 to 104 atoms): 1,322 to 6,285 s each on 16 vCPUs (AMD EPYC, Intel Xeon).", "r²SCAN+rVV10 force constants in VASP, 3 runs (96 to 104 atoms): 401 to 700 s each on 16 vCPUs (AMD EPYC, Intel Xeon)."]}